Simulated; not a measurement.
{"formula": "UO2", "space_group": "Fm-3m", "property": "effective masses", "method": {"name": "r²SCAN+U without spin–orbit coupling or phonons, as the bare bands' conductivity masses, averaged over each edge's carriers at 300 K", "program": "The DFT code and BoltzTraP2 26.3.1"}, "notes": ["The distance to the next band is the least at one k-point, among the states within 0.1 eV of the edge.", "The masses are averaged over magnetic domains.", "The moments are held in their order, which a real crystal may have lost at 300 K. Another order, even of nearly the same energy, can halve or double a heavy mass.", "These masses can depend strongly on the U, and with the same U two codes differed by a quarter in one of our tests. Real carriers in such a crystal may hop as small polarons, which are left out.", "In reality an actinide's 5f bands are much changed by spin–orbit coupling and by correlation, which are left out, so the figures for any edge that is made of them are only a rough guide.", "The remaining notes are on the crystal's structure and ground state.", "A real form can lie above another if it is made at high pressure or temperature. DFT can also misrank two forms, as r²SCAN puts rutile above anatase, and hcp Co above bcc.", "The ground state's moments on uranium are the spins alone, without the orbital moments that spin–orbit coupling brings. The real moments on uranium, and their order, may be quite different, or they may vanish.", "An order of f orbitals can distort a crystal far more here than it really does.", "In our tests on UO₂, CeO₂ and CeF₃, the gap in r²SCAN+U was about 1 to 3 eV too narrow (against the measured gaps in Chen and Kaltsoyannis, J. Phys. Chem. C 126, 11426, 2022; Lukens et al., Chemical Science, 2023; and Itoh et al., Journal of Luminescence, 2009).", "r²SCAN+U can choose the wrong magnetic order, or give one to a crystal that really has none."], "caution": "Some of these results are doubtful; see the notes after them.", "values": {"electron_mass_mₑ": 4.2, "electron_density_of_states_mass_mₑ": 18, "effective_density_of_conduction_states_at_300_K_per_cm3": 2e+21, "distance_to_the_next_conduction_band_of_its_spin_eV": 0.38, "hole_mass_mₑ": 6.0, "hole_density_of_states_mass_mₑ": 15, "effective_density_of_valence_states_at_300_K_per_cm3": 1.5e+21, "distance_to_the_next_valence_band_of_its_spin_eV": 0.19}, "structure": {"cell": {"a": 5.486}, "sites": [["U", "4a", 0, 0, 0], ["O", "8c", 0.25, 0.25, 0.25]], "relaxed_in": "r²SCAN+U (U = 1 eV on uranium)", "starting_structure": "a measured one from the Crystallography Open Database"}, "ground_state": {"method": "r²SCAN+U", "program": "dft", "energy_above_hull_meV_per_atom": 14, "magnetic_order": "antiferromagnetic"}, "notes_on_the_results": {"notes": ["HSE06 puts a band edge in another valley, so the masses may differ from these.", "The gap of these bands, 1.21 eV, is well under HSE06's, 2.47, so their edges may be other states than the real ones, or have other shapes.", "The magnetic cell is twice as large as the crystal's primitive cell. That folds the bands, so the next band can be the same one, brought from another wavevector.", "The remaining notes are on the crystal's structure and ground state.", "The crystal lies 14 meV per atom above another structure of this formula, one from our own calculations in space group Cmce.", "An order of the f orbitals strains the crystal by up to 2.7% and shifts atoms by up to 0.01 Å, which is averaged out in the structure that is given."], "on_the_method": {"known_error": "We have no test on magnets or on bands as narrow as its electrons' and holes', whose masses depend strongly on the functional and the U, and whose real carriers often hop as small polarons."}}, "run_times": {"this_property": ["r²SCAN+U single point with band energies, 5 runs (6 atoms, 500 k-points, spin-polarised): from 14 s (bands at 297 k-points) to 19 s (bands at 267 k-points) on 16 vCPUs (AMD EPYC), summing to 78 s.", "r²SCAN+U single point with band energies (6 atoms, 500 k-points, bands at 2 k-points, spin-polarised): 37 s on 4 vCPUs (AMD EPYC).", "BoltzTraP2, band interpolation and Boltzmann transport (6 atoms, 8 bands, 705 irreducible k-points): 22 s on 4 vCPUs (AMD EPYC).", "Together these used 25 vCPU-minutes."]}}